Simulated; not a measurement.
{"formula": "ScPdSn", "space_group": "P-62m", "property": "orbital make-up of the electronic states", "method": {"name": "r²SCAN, with Löwdin's projections of the states", "program": "our DFT code", "known_error": "In our tests on 61 crystals, our DFT code and VASP agreed within 0.05 eV on a centre and 1 point on a share nine times in ten, but another choice of orbitals often changes a share by 10 to 60% of itself, and typically moves a centre by 0.1 eV, or by 0.3 for an early metal's d and 0.7 for a metal's p."}, "notes": ["Our DFT code projects the states on free atoms' orbitals, made orthogonal by Löwdin's method, and our own script averages over energy, so counts and shares are approximate.", "A shell's centre is the mean energy of the middle 80% of its filled states, over all its element's atoms, and its marks are the means around their 10% and 90% points. Its count includes its share of the bonds, so a formally empty shell has one too.", "Energies are from the Fermi level, and states are counted down to −12 eV, or −17 for Sc 3d, Sn 5s and Sn 5p. A shell may have gaps between its marks, so its centre is a mean and needn't be a level. Weight in a distant band can pull a mark far out, and the centre too.", "Densities of states are of both spins, and are converged to about 5%, except beside narrow peaks and in dips. Those at the Fermi level are averaged over about 0.1 eV, so beside a steep edge they take in its tail.", "The rest of the states lies in shells that aren't named, such as most elements' outer s, or in no orbital, as between the atoms. Most metals' empty p shells aren't projected on, so their neighbours' counts and shares take in part of that weight.", "The d shell of Sc is wide enough to take in part of the neighbours' states, so its weight in the filled states and at the Fermi level can be too high.", "These states are calculated without spin–orbit coupling, which would split Sn 5p."], "structure": {"cell": {"a": 6.971, "c": 4.243}, "sites": [["Sc", "3f", 0.4373, 0, 0], ["Pd", "3g", 0.755, 0, 0.5], ["Sn", "1a", 0, 0, 0], ["Sn", "2d", "1/3", "2/3", 0.5]], "relaxed_in": "r²SCAN", "starting_structure": "a guess, made by putting other elements into a known structure and scaling its cell"}, "values": {"filled_shells": {"Sc 3d": {"electrons_per_atom": 1.8, "centre_eV": -1.81, "lower_mark_eV": -5.5, "upper_mark_eV": -0.3}, "Pd 4d": {"electrons_per_atom": 9.3, "centre_eV": -3.31, "lower_mark_eV": -4.6, "upper_mark_eV": -1.9}, "Sn 5s": {"electrons_per_atom": 1.4, "centre_eV": -7.95, "lower_mark_eV": -9.0, "upper_mark_eV": -3.4}, "Sn 5p": {"electrons_per_atom": 3.2, "centre_eV": -2.8, "lower_mark_eV": -4.9, "upper_mark_eV": -0.7}}, "states_at_the_fermi_level_per_eV_per_atom": 0.59, "mean_states_per_eV_per_atom_in_ranges_from_the_fermi_level": {"−1.5 to 0 eV": 0.61, "−0.3 to 0 eV": 0.48, "0 to 0.3 eV": 0.62, "0 to 1.5 eV": 0.62}, "shares_at_the_fermi_level_percent": {"Sc 3d": 47, "Sn 5p": 26, "Pd 4d": 20, "Sn 5s": 1, "the rest": 6}, "states_at_the_fermi_level_per_eV_per_atom_of_its_element": {"Sc 3d": 0.84, "Pd 4d": 0.35, "Sn 5s": 0.021, "Sn 5p": 0.45}}, "ground_state": {"method": "r²SCAN", "program": "our DFT code", "energy_above_hull_meV_per_atom": 69, "magnetic_order": "none"}, "notes_on_the_results": {"notes": ["Within 1.5 eV of the Fermi level the density of states, per eV and atom and averaged over about 0.1 eV, is highest (1.15) at +1.35 eV. Within 1.5 eV of the Fermi level it is lowest (0.33) at +0.80 eV.", "The remaining notes are on the crystal's structure and ground state.", "The crystal lies 69 meV per atom above another structure of this formula, one from the Materials Project in space group P-62c."]}, "run_times": {"this_property": ["Our DFT code, r²SCAN single point with density of states (9 atoms, 324 k-points, 1,936-point k-mesh for the density of states): 32 s on 16 vCPUs (Intel Xeon)."]}}